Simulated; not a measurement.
{"formula": "SnO", "space_group": "I4/m", "property": "band gap under pressure", "method": {"name": "r²SCAN+rVV10, from cells of slightly less and more volume with the shape and atoms relaxed, at 0 K", "program": "dft", "known_error": "In our tests of r²SCAN on nine mostly stiff crystals without moments, the gap's dE/d ln V was on average 1.0 eV from the measured one and its dE/dP 7 meV per GPa, though a soft crystal's error per GPa can be many times that."}, "notes": ["Its molecules, chains or layers are only weakly bound to one another, so the modulus, and any slope per GPa, is rough.", "The slopes leave out spin–orbit coupling, which can change them.", "The remaining notes are on the crystal's structure and ground state.", "The gap in r²SCAN+rVV10 is typically 20 to 30% too narrow, by our tests."], "caution": "Some of these results are doubtful; see the notes after them.", "values": {"gap_slope_with_pressure_meV_per_GPa": -459, "gap_slope_with_log_volume_eV": 6.57, "least_direct_gap_slope_with_log_volume_eV": 6.68, "hydrostatic_bulk_modulus_GPa": 14.3}, "measured": ["Measured on SnO (P4/nmm): bulk modulus 35 GPa (powder, energy-dispersive X-ray diffraction under pressure).", "Measured on SnO (P4/nmm): bulk modulus 35 GPa."], "structure": {"cell": {"a": 10.251, "c": 3.256}, "sites": [["Sn", "8h", 0.0548, 0.2678, 0], ["O", "8h", 0.1217, 0.6287, 0]], "relaxed_in": "r²SCAN+rVV10", "starting_structure": "a calculated one from the Alexandria database"}, "ground_state": {"method": "r²SCAN+rVV10", "program": "dft", "energy_above_hull_meV_per_atom": 162, "band_gap_eV": 1.28, "band_gap_with_spin_orbit_eV": 1.27, "magnetic_order": "none"}, "notes_on_the_results": {"notes": ["With 2% less and more volume (steps of 0.02 in ln V), and the shape and atoms relaxed, the pressure changes by +0.32 and −0.25 GPa, which is a bulk modulus of 14.3 GPa. Each 1% of volume changes a by 0.44% and c by 0.13%.", "The r²SCAN+rVV10 gap changes by −140 meV when squeezed and by +123 meV when stretched, so dE/d ln V is 6.57 eV and dE/dP is −458.9 meV per GPa.", "The least direct gap changes by −137 meV when squeezed and by +130 meV when stretched, so its dE/d ln V is 6.68 eV and its dE/dP is −466.4 meV per GPa.", "In this method a strain lowers the structure's energy, so it is mechanically unstable, and these results are for it with its symmetry kept.", "The remaining notes are on the crystal's structure and ground state.", "Another structure of this formula, a measured one (COD 1100021) in space group P4/nmm, lies 123 meV per atom below the crystal."]}, "run_times": {"this_property": ["r²SCAN+rVV10 relaxation in a fixed cell, 5 runs (8 atoms, 324 k-points): from 4 s (1 step) to 21 s (5 steps) on 16 vCPUs (Intel Xeon), summing to 52 s.", "r²SCAN+rVV10 single point with band energies, 3 runs (8 atoms, 81 k-points, bands at 24 k-points): 7 to 8 s each on 4 vCPUs (Intel Xeon), summing to 22 s.", "Together these used 15 vCPU-minutes."]}}